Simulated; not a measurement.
{"material": "amorphous Sb₆₀Se₄₀", "family": "selector and phase-change alloys", "design": {"base": "Sb", "second": "Se", "second_percent": 40, "third": null, "third_percent": 0, "fourth": null, "fourth_percent": 0}, "nominal_atomic_percent": {"Sb": 60.0, "Se": 40.0}, "method": "A learned potential (a NEP) cooled 6 melts of about 100 atoms (starting temperature 1200 K) at 0.7 to 2.1 K/ps, under 0.3 GPa, and another, PET-MAD, annealed them. r²SCAN+rVV10 then relaxed each glass's atoms and volume at 0 K. The melts were cooled under a load, which was chosen to bring six trial glasses near their measured densities. So fast a quench leaves more disorder than a real glass has, and the composition may really crystallise or unmix. The cells were relaxed in r²SCAN+rVV10 at one k-point, without spin, first by VASP and then more tightly by our DFT code, which moved a cell's atoms by up to 1.72 Å. The density, the neighbours, the spectrum and HSE06's levels are our DFT code's, of the cells as it left them. The moduli, the formation energy and any dielectric constant are VASP's, of the cells as VASP had left them. A cell counts as relaxed if no force is over 0.15 eV/Å. A learned potential proposes how the ions follow a strain or a field, and directions in which it slides are pinned. That can leave one cell's modulus a fifth too high. The moduli are Voigt's averages, an upper bound. Neighbours are counted within 0.4 Å of the sum of their covalent radii but not across four-membered rings, and their means are over the atoms. The mean bond length averages each kind of bond's median. The formation energy is from the elements' crystals and molecules, whose runs had their own cutoff and k-meshes, with no correction. The electrons' responses are plain r²SCAN's. The spectrum is our DFT code's, of independent electrons on a 2×2×2 mesh, with the empty bands raised by HSE06's shift. Tauc's line is fitted where α is 100,000 to 400,000 per cm. The index is at 1550 nm, from that spectrum alone. The index leaves out the defects' absorption, below the Tauc gap or under 0.25 eV in r²SCAN. A nearly gapless cell's index can be a fifth from the others'. In plain r²SCAN the mean gap of the cells is 0.53 eV at Γ, but 0.29 eV on the spectrum's mesh, so a gap at Γ can overstate a cell's band gap.", "check_against_measurements": {"summary": "Against measurements on chalcogenide films and glasses, this method's mean error, and its root-mean-square error in a change, were: density 3% low and 4% (32 cases, and 1 with no value); Young's modulus 14% low and 20% (32 cases); index 7% high and 11% (18 cases); dielectric constant κ 4% high and 24% (8 cases, and 2 with no value); Tauc gap 22% low and 29% (27 cases). Over amorphous materials of all sorts, they were 1% high and 2% for 50 bond lengths, and 1% high and 13% for 53 coordination numbers. Between like materials the Tauc gap did no better than predicting no change. There were too few cases to judge dielectric constant κ. No formation energy or thermal conductivity was compared. The check didn't have our DFT code's relaxation, spectra and levels, so the errors with those are untested.", "properties": {"density": {"bar": "met", "least_change_taken_as_resolved": "10%"}, "Young's modulus": {"bar": "missed, with an error in a change of 20%, against a bar of 13% and 44% for predicting no change", "least_change_taken_as_resolved": "22%"}, "refractive index": {"bar": "missed, with an error in a change of 11%, against a bar of 3.5% and 22% for predicting no change", "least_change_taken_as_resolved": "13%"}, "mean bond length": {"bar": "missed, with an error in a change of 2.7% among films, against a bar of 2% and 22% for predicting no change", "least_change_taken_as_resolved": "4%"}, "mean coordination number": {"bar": "missed, with an error in a change of 13% (15% among films), against a bar of 10% and 69% for predicting no change", "least_change_taken_as_resolved": "17%"}}, "failed": {"Tauc gap, between like materials": "an error in a change of 29%, against a bar of 9% and 24% for predicting no change"}}, "density_g_per_cm3": {"mean": 5.656, "standard_error": 0.027, "cells": 6}, "youngs_modulus_gpa": null, "refractive_index": {"mean": 4.73, "standard_error": 0.111, "cells": 6}, "tauc_gap_ev": {"mean": 0.539, "standard_error": 0.052, "cells": 6}, "mean_coordination": {"mean": 2.753, "standard_error": 0.026, "cells": 6}, "mean_bond_length_angstrom": {"mean": 2.748, "standard_error": 0.005, "cells": 6}, "formation_energy_ev_per_atom": {"mean": -0.065, "standard_error": 0.001, "cells": 6}, "reuss_lower_bound_on_youngs_modulus_gpa": null, "neighbours": {"Sb": {"Sb": {"number": 1.772, "median_distance_angstrom": 2.916}, "Se": {"number": 1.408, "median_distance_angstrom": 2.642}}, "Se": {"Sb": {"number": 2.112, "median_distance_angstrom": 2.642}}}, "spectrum": {"note": "Near and below the gap it includes the defect states that so fast a quench leaves. There one cell's transition can dominate, and so coarse a mesh can exaggerate it. Points that those lowest transitions dominate are left out.", "photon_energy_ev": [1.0, 1.5, 2.0, 2.5, 3.0, 3.5], "epsilon_2": [8.212, 12.734, 16.548, 18.2, 18.348, 16.7]}, "each_cells_hse06_gap_between_levels_at_gamma_ev": [0.882, 0.629, 0.707, 0.746, 0.762, 0.649], "hse06_shift_of_the_spectrum_ev": 0.248, "each_cells_refractive_index": [4.475, 4.82, 4.533, 5.048, 5.066, 4.587], "notes_on_the_results": {"why_null": "Values of youngs_modulus_gpa and reuss_lower_bound_on_youngs_modulus_gpa that aren't known to be sound are left out.", "remarks": ["2 of the 6 melts showed Bragg peaks at first, and ended amorphous only when cooled again, faster.", "Cell 1 gave no response to a field. As VASP had left it, its ε∞ was very uneven or far too large, as a level in the gap can make it, and is left out.", "Cell 2 gave no response to a field. As VASP had left it, its Born charges missed their sum rule by over 0.1 e an atom, as a stalled run's can, and it is left out.", "Cell 3 gave no response to a field. As VASP had left it, its Born charges missed their sum rule by over 0.1 e an atom, as a stalled run's can, and it is left out.", "Cell 4 gave no response to a field. As VASP had left it, its Born charges missed their sum rule by over 0.1 e an atom, as a stalled run's can, and it is left out.", "HSE06's highest filled and lowest empty levels at Γ may be a defect's.", "HSE06's shift is how much further apart it puts the six levels on each side of the gap, on average, than r²SCAN does.", "Tauc's line is fitted to the cells' mean r²SCAN spectrum of independent electrons, raised by HSE06's shift, where α is 100,000 to 400,000 cm⁻¹.", "The cells that have a spectrum have a mean density of 5.656 g/cm³.", "These cells' mean spectrum absorbs at the index's wavelength (α is about 70,000 cm⁻¹), so that figure is the real part."]}, "run_times": ["melt and quench on a learned NEP in LAMMPS, and an anneal on PET-MAD-S 1.6, 6 runs (100 atoms): 689 to 1,002 s each on 4 vCPUs (AMD EPYC, Intel Xeon).", "r²SCAN+rVV10 relaxation in our DFT code, 6 runs (100 atoms): 80 to 517 s each on 8 vCPUs (AMD EPYC, Intel Xeon).", "r²SCAN optical spectrum and HSE06 levels in our DFT code, 6 runs (100 atoms): 121 to 224 s each on 16 vCPUs (AMD EPYC, Intel Xeon)."]}